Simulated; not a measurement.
{"formula": "Hg3ZrSe2Cl6", "space_group": "P2_1/c", "property": "electric field gradients and quadrupole couplings", "method": {"name": "r²SCAN+rVV10", "program": "dft", "known_error": "These runs use's own PAW data, which differ from the ground state's."}, "notes": ["The gradients are for atoms at rest. Vzz is the tensor's principal value of largest size. A coupling is the size of eQVzz/h, for the isotope's tabulated quadrupole moment Q (Stone, IAEA, INDC(NDS)-0833, 2021). A site's number counts its element's sites in the structure's order.", "Spin–orbit coupling is left out, which can move the gradients at and beside Hg. In our tests it moved some heavy elements' by next to nothing, and Bi's in Bi₂Se₃ by over half.", "The remaining notes are on the crystal's structure and ground state.", "The gap of a halide in r²SCAN+rVV10 is typically 25 to 35% too narrow, by our tests."], "values": {"sites": {"Hg1": {"Vzz_1e21_V_per_m2": -54.1, "asymmetry": 0.04, "Vzz_axis": "towards a neighbouring Se", "isotope": "201Hg", "quadrupole_coupling_size_MHz": 507, "highest_NQR_line_MHz": 253}, "Hg2": {"Vzz_1e21_V_per_m2": -59.1, "asymmetry": 0.07, "Vzz_axis": "towards a neighbouring Se", "isotope": "201Hg", "quadrupole_coupling_size_MHz": 553, "highest_NQR_line_MHz": 277}, "Zr": {"Vzz_1e21_V_per_m2": 1.18, "asymmetry": 0.55, "isotope": "91Zr", "quadrupole_coupling_size_MHz": 5.03, "highest_NQR_line_MHz": 1.43}, "Se": {"Vzz_1e21_V_per_m2": -12.5, "asymmetry": 0.21}, "Cl1": {"Vzz_1e21_V_per_m2": 6.21, "asymmetry": 0.52, "isotope": "35Cl", "quadrupole_coupling_size_MHz": 12.3, "highest_NQR_line_MHz": 6.4}, "Cl2": {"Vzz_1e21_V_per_m2": 5.91, "asymmetry": 0.37, "isotope": "35Cl", "quadrupole_coupling_size_MHz": 11.7, "highest_NQR_line_MHz": 5.97}, "Cl3": {"Vzz_1e21_V_per_m2": 5.6, "asymmetry": 0.2, "isotope": "35Cl", "quadrupole_coupling_size_MHz": 11.1, "highest_NQR_line_MHz": 5.57}}}, "structure": {"cell": {"a": 6.549, "b": 7.509, "c": 13.154, "beta": 92.37}, "sites": [["Hg", "2a", 0, 0, 0], ["Hg", "4e", 0.0039, 0.1984, 0.264], ["Zr", "2d", 0.5, 0, 0.5], ["Se", "4e", 0.1885, 0.5394, 0.6699], ["Cl", "4e", 0.1784, 0.6468, 0.9411], ["Cl", "4e", 0.3508, 0.0564, 0.6666], ["Cl", "4e", 0.3637, 0.2148, 0.9319]], "relaxed_in": "r²SCAN+rVV10", "starting_structure": "a measured one from the Crystallography Open Database"}, "ground_state": {"method": "r²SCAN+rVV10", "program": "dft", "energy_above_hull_meV_per_atom": 0, "magnetic_order": "none"}, "notes_on_the_results": {"notes": ["We haven't compared a gradient at Hg1 and Hg2 with measurement, so the known error doesn't cover it."]}, "run_times": {"this_property": ["r²SCAN+rVV10 single point with electric field gradients (24 atoms, 64 k-points): 98 s on 4 vCPUs (Intel Xeon)."]}}